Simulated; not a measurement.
{"formula": "TiAuGa", "space_group": "Immm", "property": "Bader charges", "method": {"name": "r²SCAN, with Bader's analysis of the density", "program": "our DFT code", "known_error": "In our tests on over 100 crystals, our DFT code's and VASP's mean charges of an element differed by 0.01 e in the median, and by about 0.3 e at most, in perchlorates, where our DFT code's match a calculation with all the electrons."}, "notes": ["A Bader charge is not an oxidation state: in a salt it's usually smaller, and in an alloy it also counts how the atoms share the space.", "Our own script averages the atoms' charges, and gives any maximum of the density on a bond between two like atoms of a non-metal or metalloid to those atoms.", "Electrons between the atoms, as in an electride, count as an atom's unless the density has a maximum there.", "The values leave out spin–orbit coupling.", "The remaining notes are on the crystal's structure and ground state.", "r²SCAN can give a metal moments that are too large, or that the real one lacks, and can choose the wrong order."], "caution": "The crystal's structure or ground state is in some doubt; see the notes after the results.", "structure": {"cell": {"a": 4.372, "b": 5.833, "c": 7.697}, "sites": [["Ti", "4g", 0, 0.2547, 0], ["Au", "4i", 0, 0, 0.326], ["Ga", "4j", 0.5, 0, 0.1618]], "relaxed_in": "r²SCAN", "starting_structure": "a calculated one from the Alexandria database"}, "values": {"mean_charges_e": {"Ti": 1.33, "Au": -1.29, "Ga": -0.04}, "mean_basin_volumes_Å3": {"Ti": 11.2, "Au": 22.6, "Ga": 15.3}}, "ground_state": {"method": "r²SCAN", "program": "our DFT code", "energy_above_hull_meV_per_atom": 31, "magnetic_order": "antiferromagnetic"}, "notes_on_the_results": {"notes": ["The remaining notes are on the crystal's structure and ground state.", "The crystal lies 31 meV per atom above another structure of this formula, one from our own calculations in space group P6_3mc.", "In its magnetic order, a distortion strains the crystal by up to 0.2% and shifts atoms by up to 0.01 Å, which is averaged out in the structure that is given."]}, "run_times": {"this_property": ["Our DFT code, r²SCAN single point with Bader charges (12 atoms, 504 k-points, spin-polarised): 55 s on 16 vCPUs (Intel Xeon)."]}}